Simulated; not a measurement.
{"property": "adsorption energy", "adsorbate": "ClF3", "adsorbate_name": "chlorine trifluoride", "adsorbate_formula": "ClF3", "surface": "bare monoclinic HfO₂(-111)", "series": ["Adsorption of fluorinating gases on bare monoclinic HfO₂(-111), changing the gas", "Adsorption of the compounds MF3 on bare monoclinic HfO₂(-111), changing the central atom M", "Adsorption of ClF3 on bare oxides, changing the oxide", "Adsorption of ClF3 on monoclinic HfO₂(-111), changing how the surface is ended"], "definition": "The energy of the slab with one adsorbate, less those of the relaxed clean slab and the free adsorbate, so that a negative one means binding. It has no zero-point, thermal or spin–orbit term.", "method": "Plane-wave PAW DFT, with a dipole correction and Gaussian smearing of 0.01 eV, extrapolated to none. r²SCAN+rVV10 relaxed the slabs at a cutoff of 570 eV with the Γ point. rev-vdW-DF2, RPBE-D3, HSE06-D3 and ωB97M-V are self-consistent single points on those structures, at 510 eV (570 for ωB97M-V). D3 is the dftd3 library's, with zero damping for RPBE and Becke–Johnson damping for HSE06. The free adsorbate is in a box, at Γ. The DFT code's cutoffs are the middle of a smooth edge, and its single points have its search for lower electronic states. The slab's runs have no spin, and that with the adsorbate was tested for a magnetic state.", "slab": "The slab was cut from the bulk crystal, with 3 trilayers, of which the lowest is held. Its back is bare and relaxed. Its cell has 72 O and 36 Hf, and one adsorbate on one side, which is 0.76 per nm².", "search": "The learned potential PET-MAD with D3 and another learned potential proposed poses from 208 starts and 48 further moves. DFT took a few steps in 13 trials, and went on to relax 5. The search was for the whole molecule, and didn't look for its reactions, whose products may lie much lower. Starts were put in contact, so a barrier may lie between the gas and a structure here.", "known_errors": "Against 25 measured energies of small molecules on bare MgO, TiO₂ and ZnO, r²SCAN+rVV10 passed our check. It missed them by 0.12 eV on average (20% of their mean), always binding too strongly, and changes between like cases by 0.08 eV (23%). The other methods' errors in the energies were 9% in rev-vdW-DF2, 17% in RPBE-D3, 24% in HSE06-D3 and 19% in ωB97M-V. None of those adsorbates had Cl or F, so this case counts as unchecked. In 76 adsorptions of molecules on silicon and, less often, its oxide and nitride, mostly weak ones, the mean differences from our values corrected to CCSD(T) were 8% (0.05 eV) for r²SCAN+rVV10, 10% for rev-vdW-DF2, 12% for ωB97M-V, 15% for RPBE-D3 and 17% for HSE06-D3. In 70 random cases, two searches that were at least as thorough as this one differed by over 0.05 eV in five (by up to 1.2 eV, or about 50%), and in a sixth only one of them found a minimum with the molecule whole. So a lower structure is missed in a few per cent or more. In 25 cases, 1.3 to 2 times the area moved the energy by 0.02 eV on average (1%), and 0.19 at most. In 27 cases on nine crystalline faces, a slab half as thick again moved it by 0.01 eV on average (1%) and 0.08 at most, but on rutile TiO₂(110) the thickness moved it by up to 0.3 eV (12%).", "adsorption_energy_eV": {"r²SCAN+rVV10": -1.88, "rev-vdW-DF2": -1.7, "RPBE-D3": -1.3, "HSE06-D3": -1.47, "ωB97M-V": -1.32}, "agreement": "The 5 functionals agree on the sign. They span 0.58 eV, or 31% of r²SCAN+rVV10's value.", "lower_product_from_another_start": {"about": "So in r²SCAN+rVV10 the whole adsorbate is at best metastable. The barrier to this wasn't calculated and may be high, and other products may lie lower.", "binding": "It is split into ClF (bonded to the surface's O) and 2 × F (bonded to the surface's Hf). Within the adsorbate 2 Cl–F bonds opened. Within the slab 2 Hf–O bonds opened.", "energy_from_the_same_zero_eV": {"r²SCAN+rVV10": -3.89, "rev-vdW-DF2": -3.38, "RPBE-D3": -3.14, "HSE06-D3": -3.77, "ωB97M-V": -3.93}}, "log10_of_the_desorption_rate_per_s": {"about": "Only an estimate, which takes the binding energy for the barrier. Its prefactor of 1e16 per second is assumed, and could be off by two or three powers of ten. Each 0.1 eV of error in the energy is about another, and r²SCAN+rVV10 mostly binds too strongly, so the true rate is probably higher, and may lie outside the range. A reaction may come first.", "150 °C": {"r²SCAN+rVV10": -6, "range_over_the_functionals": [-6, 1]}, "300 °C": {"r²SCAN+rVV10": -1, "range_over_the_functionals": [-1, 5]}}, "in_r²SCAN+rVV10": {"geometry": {"about": "A bond here is a distance within 0.4 Å of the sum of two covalent radii, or 0.3 Å with H.", "binding": "2 of its F are each bonded to 1 Hf of the surface; its Cl is bonded to 1 O of the surface.", "bonds_to_the_surface": {"adsorbate F (which had bonds to 1 Cl) to surface Hf (which had bonds to 6 O)": {"ang": [2.2, 2.29], "bond_index_ICOBI": [0.32, 0.26]}, "adsorbate Cl (which had bonds to 3 F) to surface O (which had bonds to 3 Hf)": {"ang": [1.91], "bond_index_ICOBI": [0.5]}}, "height_of_its_lowest_F_over_the_outermost_O_ang": 1.13, "its_most_changed_bonds_free_and_adsorbed_ang": {"Cl–F": [[1.713, 1.929], [1.713, 1.855], [1.614, 1.729]]}, "angles_free_and_adsorbed_deg": {"at its bonded Cl": [[87.7, 87.7, 175.5], [94.3, 98.9, 166.3]]}, "largest_move_in_the_slab_but_for_H_ang": {"Hf": 0.15}, "shortest_distance_to_its_periodic_images_ang": 8.63}, "parts_of_the_energy_eV": {"straining_the_slab": 0.56, "straining_the_adsorbate": 0.78, "joining_the_two_in_those_shapes": -3.22}, "rVV10's_term_within_the_whole_eV": -0.29, "bader_charges_e": {"net_on_the_adsorbate's_atoms": -0.41, "at_its_closest_bonds_before_and_after": {"adsorbate F (which had bonds to 1 Cl)": [-0.47, -0.56], "surface Hf (which had bonds to 6 O)": [2.69, 2.74], "adsorbate Cl (which had bonds to 3 F)": [1.31, 1.12], "surface O (which had bonds to 3 Hf)": [-1.39, -1.14]}}, "dipole_of_the_free_adsorbate_debye": 0.57, "shift_of_the_vacuum_level_on_adsorption_eV": 0.53, "vibrations": {"about": "Harmonic and unscaled. The slab is fixed but for atoms bonded to the adsorbate (unless 6.5 or more times as heavy as their partner), so some modes are partly the slab's. The zero-point change is with all of it fixed. The adsorbed list has only modes with over 12% of their kinetic energy on the adsorbate, so it may lack the Cl–O stretching against the surface, in which mostly the slab's lighter atom moves. Modes against the surface are rough, and those under 100 cm⁻¹ aren't listed.", "free_per_cm": [741, 699, 522, 418, 326, 309], "adsorbed_per_cm": [602, 546, 523, 448, 434, 392, 316, 282, 205, 191, 164, 145, 112], "change_of_zero_point_energy_on_adsorption_eV": 0.02}, "structure": {"about": "In Å, from the slab's nearest atom, with z along the outward normal.", "cell_ang": [[11.87, 0.0, 0.0], [-4.945, 11.033, 0.0], [0.0, 0.0, 30.0]], "adsorbate": ["Cl 0.40 -0.04 1.86", "F 0.27 1.80 1.68", "F 0.75 0.03 3.55", "F 0.59 -1.94 1.59"], "nearest_atoms_of_the_slab": ["O 0.00 0.00 0.00", "Hf 0.59 -2.16 -0.60", "Hf 1.22 2.03 -0.39", "O 0.05 3.88 -0.02", "O -0.65 -3.71 -0.02", "O 2.73 1.08 0.46", "O 2.58 -1.48 -0.65", "O 1.81 -3.84 -0.51", "O -0.66 1.96 -1.63", "O 2.47 3.62 -0.47", "O -1.42 -1.56 -1.41", "Hf -1.95 0.43 -0.98"]}}, "orbital_levels_from_the_vacuum_eV": {"about": "A thin slab's edges differ from a thick crystal's, and may be those of either face. An empty level within 1.2 eV of the vacuum is left out.", "r²SCAN+rVV10": {"clean_slab_over_the_whole_zone": {"highest_filled": -6.84, "lowest_empty": -2.36}, "free_adsorbate": {"highest_filled": -8.42, "lowest_empty": -4.98}, "clean_slab_on_the_mesh": {"highest_filled": -6.86, "lowest_empty": -2.3}, "with_the_adsorbate_on_the_mesh": {"highest_filled": -7.39, "lowest_empty": -5.42, "shares_of_those_on_the_adsorbate": [0.0, 0.95]}}, "HSE06": {"clean_slab_over_the_whole_zone": {"highest_filled": -7.52, "lowest_empty": -1.91}, "free_adsorbate": {"highest_filled": -9.54, "lowest_empty": -4.42}, "with_the_adsorbate_on_the_mesh": {"highest_filled": -8.1, "lowest_empty": -5.03, "shares_of_those_on_the_adsorbate": [0.0, 0.95]}}}, "runs_below": "They are those on the slab with its adsorbate, and any that ran out of memory. The references' had like inputs, and are left out with their warnings. The first steps were stopped after six on purpose, which the DFT code can call a failure.", "run_times": ["relaxations with a learned potential, and not DFT (112 atoms): 24 s on one shared H100.", "search for poses with the learned potential PET-MAD-S 1.6.0 and D3 (112 atoms): 1,043 s on 16 vCPUs (AMD EPYC).", "r²SCAN+rVV10 first steps from several poses in the DFT code, 4 runs (112 atoms): 407 to 627 s each on 8 vCPUs (AMD EPYC, Intel Xeon).", "r²SCAN+rVV10 relaxation, 5 runs (112 atoms): 148 to 634 s each on 8 vCPUs (AMD EPYC).", "r²SCAN+rVV10 forces at displaced structures, for vibrations, in the DFT code (112 atoms): 1,347 s on 8 vCPUs (AMD EPYC).", "r²SCAN+rVV10 single point, 2 runs (112 atoms): 375 to 1,220 s each on 8 vCPUs (AMD EPYC, Intel Xeon).", "rev-vdW-DF2 and RPBE single points, 2 runs (112 atoms): 41 to 62 s each on 8 vCPUs (AMD EPYC).", "HSE06 single point, 2 runs (112 atoms): 16 to 19 s each on one H200.", "ωB97M-V single point, 2 runs (112 atoms): 30 to 35 s each on one H200."]}